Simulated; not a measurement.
{"formula": "Ra2EuBiO6", "space_group": "C2/m", "property": "relaxed structure and formation energy", "method": {"name": "r²SCAN", "program": "dft", "known_error": "On oxides and halides in our tests, it missed measured formation enthalpies by 0.07 eV per atom and volumes by 1% on average."}, "notes": ["DFT took every step of the relaxation. No distortion of lower symmetry was looked for, except any that an order of spins or orbitals brings, so the crystal may be unstable against one.", "The hull is built from a list of measured and predicted phases of these elements, in the same method. Most of those were relaxed by a learned potential and then loosely by DFT, which in a few left the potential's cell as it was.", "Without spin–orbit coupling, which lowers free atoms of Tl, Pb, Bi and Po, the cohesive energy is too high.", "A label such as O1 counts that element's sites, in the structure's order.", "Nearly all the compounds of Ra from which the hull is built are copies of like elements' compounds, so a missing competing phase is likelier than usual.", "r²SCAN puts Eu's filled 4f levels too high, which narrows the gap of a compound of divalent Eu or closes it, and its volume can be 5% too small. It also binds trivalent Eu too weakly, by about 0.6 eV for each Eu atom beyond its usual error, in our test against measurement.", "Radium has no stable isotope, so this crystal is radioactive.", "Its gap is called direct or indirect in the zone of the magnetic cell, which is twice as large as the crystal's primitive cell and folds its bands.", "Beside the open 4f shell of trivalent Ce, Eu or Yb, the gap in r²SCAN usually opens at the 4f levels, and was 4 to 8 times too narrow in our tests on five oxides.", "r²SCAN can choose the wrong magnetic order, or give one to a crystal that really has none."], "caution": "Some of these results are doubtful; see the notes after them.", "structure": {"cell": {"a": 10.716, "b": 6.193, "c": 6.2, "beta": 125.22}, "sites": [["Ra", "4i", 0.2499, 0, 0.7495], ["Eu", "2a", 0, 0, 0], ["Bi", "2d", 0, 0.5, 0.5], ["O", "4i", 0.2596, 0, 0.2388], ["O", "8j", 0.0105, 0.2593, 0.2704]], "relaxed_in": "r²SCAN", "before_relaxation": {"source": "a guess, made by putting other elements into another crystal's structure, with its cell estimated from like compounds, by learned potentials and a fit to DFT's volumes", "space_group": "R-3", "cell": {"a": 6.264, "c": 15.23}, "sites": [["Ra", "6c", 0, 0, 0.2508], ["Eu", "3a", 0, 0, 0], ["Bi", "3b", 0, 0, 0.5], ["O", "18f", 0.0135, 0.4523, 0.2475]]}}, "values": {"formation_energy_eV_per_atom": -2.421, "energy_above_hull_meV_per_atom": 0, "cohesive_energy_eV_per_atom": 4.86, "band_gap_eV": 0.42, "gap_is_direct": false, "least_direct_gap_eV": 0.58, "density_g_per_cm3": 8.98, "volume_Å3_per_atom": 16.81, "magnetic_order": "antiferromagnetic", "kind_of_order_is_decided_in_this_method": false, "net_moment_μB_per_formula_unit": 0.0, "formation_energy_with_spin_orbit_eV_per_atom": -2.38, "band_gap_with_spin_orbit_eV": 0.4, "dimensions_of_bonding": 3, "is_polar": false, "nearest_neighbours_Å": {"Bi–O": 2.11, "Eu–O": 2.28, "Ra–O": 2.97}, "neighbours": {"Ra": "12 O at 2.97 to 3.23 Å [RaO₁₂ cuboctahedron]", "Eu": "6 O at 2.28 Å [EuO₆ octahedron]", "Bi": "6 O at 2.11 Å [BiO₆ octahedron]", "O1": "1 Bi at 2.11 Å, 1 Eu at 2.28 Å and 4 Ra (1 at 2.97, 2 at 3.10 and 1 at 3.23 Å)", "O2": "1 Bi at 2.11 Å, 1 Eu at 2.28 Å and 4 Ra (2 at 3.03, 1 at 3.16 and 1 at 3.17 Å)"}, "shortest_distances_of_other_pairs_Å": {"Ra–Bi": 3.79, "Ra–Eu": 3.79}, "lowest_mixture_of_other_formulas": [{"formula": "Ra8Bi4O17", "space_group": "Cm", "share_of_atoms": 0.483, "formation_energy_eV_per_atom": -2.089, "structure_is_by_analogy": true}, {"formula": "Eu2O3", "space_group": "Ia-3", "share_of_atoms": 0.25, "formation_energy_eV_per_atom": -3.137}, {"formula": "RaBiO3", "space_group": "C2/m", "share_of_atoms": 0.167, "formation_energy_eV_per_atom": -1.941, "structure_is_by_analogy": true}, {"formula": "RaO2", "space_group": "I4/mmm", "share_of_atoms": 0.1, "formation_energy_eV_per_atom": -1.966, "structure_is_by_analogy": true}], "energy_above_that_mixture_meV_per_atom": -107}, "notes_on_the_results": {"notes": ["One compound that might be among its lowest competing phases, Ra₃Eu₄O₉ (structure by analogy, space group R3, with 16 atoms in its primitive cell), went uncalculated, so the energy above the hull may be too low.", "The values with spin–orbit coupling rest on a further run, with no atom moved and the spins started at right angles to c. All the others leave it out. In our tests on four compounds of Pb, formation energies lay 0.12 eV per atom below measured enthalpies on average without the coupling, and 0.03 below with it.", "The crystal's relaxation began in space group R-3 with 10 atoms in the primitive cell, and didn't keep that symmetry.", "Through its 12 O, Ra shares faces with 6 Ra, 4 Eu and 4 Bi, and corners with 12 Ra. Through its 6 O, Eu shares faces with 8 Ra, and corners with 6 Bi. Through its 6 O, Bi shares faces with 8 Ra, and corners with 6 Eu.", "The formation energy is relative to bcc Ra, distorted bcc Eu (antiferromagnetic in r²SCAN), rhombohedral Bi and O₂ molecules.", "Another structure of this formula, one built by analogy with a form of Ba₂YbBiO₆, in space group R-3, is level with the crystal, and has nearly the same volume.", "Its Eu has a moment of about 6 μB, which marks it as trivalent, or nearly so. The real trivalent ion has no moment in its ground state, since its orbital moment, which is left out here, cancels its spin. r²SCAN also puts its one empty majority-spin 4f level at or just above the Fermi level, which closes any real gap or makes it far too narrow.", "The magnetic order is undecided, since the lowest states are too close to rank with confidence.", "The gap depends on the order: in r²SCAN and on the same k-points, another state, with a net moment of 6.0 μB per formula unit, has a gap that is 0.14 eV narrower.", "The starting and relaxed structures are both distorted forms of one more symmetric crystal, but about different axes of it. So the two cells' axes are turned against each other, and their lengths and sites can't be compared one by one. The given structure, and any values by direction, are those of one domain of that distortion. A mixture of domains, or warmth, could average the distortion out. The calculated state has this space group only to within 0.03 Å.", "Spin–orbit coupling changes the gap by at most a third, and on average narrows the direct gaps by under a third of the least one, so the bands are taken not to be inverted by it."]}, "run_times": {"relaxation_and_ground_state": ["r²SCAN single point, 4 runs (10 atoms, spin-polarised): from 56 s (4×4×4 k-mesh) to 2.4 min (6×6×6 k-mesh) on 4 vCPUs (Intel Xeon), summing to 6.0 min.", "r²SCAN single point, 4 runs (20 atoms, spin-polarised, light settings): from 17 s (81 k-points) to 6.3 min (108 k-points) on 16 vCPUs (Intel Xeon), summing to 11 min.", "r²SCAN relaxation, 6 runs (spin-polarised): from 2.9 min (10 atoms, 8×8×8 k-mesh, 8 steps) to 9.2 min (20 atoms, 108 k-points, 5 steps) on 16 vCPUs (Intel Xeon), summing to 39 min.", "r²SCAN relaxation, 3 runs (20 atoms, spin-polarised): from 8.8 min (108 k-points, 4 steps) to 70 min (60 k-points, 31 steps) on 32 vCPUs (Intel Xeon), summing to 1.8 h.", "r²SCAN relaxation, with its SCF unconverged, 4 runs (20 atoms, spin-polarised): from 5.1 min (60 k-points) to 11 min (108 k-points) on 16 vCPUs (Intel Xeon), summing to 30 min.", "r²SCAN relaxation, unconverged (20 atoms, 60 k-points, spin-polarised, 30 steps): 55 min on 32 vCPUs (Intel Xeon).", "r²SCAN single point with band energies, 7 runs (20 atoms, spin-polarised): from 6.2 min (32 k-points, bands at 18 k-points) to 14 min (108 k-points, bands at 30 k-points) on 16 vCPUs, summing to 78 min.", "r²SCAN+SOC single point with band energies, 2 runs (20 atoms, 32 k-points): 28 min (bands at 18 k-points) and 44 min (with a search for the band edges over many further k-points) on 16 vCPUs (Intel Xeon).", "Together these used 148 vCPU-hours."]}}